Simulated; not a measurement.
{"formula": "NiMn5(PO4)6", "space_group": "R3", "property": "relaxed structure and formation energy", "method": {"name": "r²SCAN+U (U = 2.4 eV on Ni and 1.7 eV on Mn)", "program": "dft", "known_error": "On oxides and halides with a U in our tests, it missed measured formation enthalpies by 0.03 eV per atom and volumes by 1% on average. Its competing phases and elements may have used any of our builds. Put on one zero, their energies agreed within 0.13 meV per atom in nine of ten, but about one magnetic run in fifty ended in another state."}, "notes": ["A learned potential took the relaxation's first steps, and DFT finished it. No distortion of lower symmetry was looked for, except any that an order of spins or orbitals brings, so the crystal may be unstable against one.", "The hull is built from a list of measured and predicted phases of these elements, in the same method. Most of those were relaxed by a learned potential and then loosely by DFT, which in a few left the potential's cell as it was.", "The energies of the metals with a U, and of O₂, F₂ and Cl₂, each have a shift that is fitted to measured formation enthalpies.", "A label such as Mn1 counts that element's sites, in the structure's order.", "The formation energy is relative to Ni's fitted energy, Mn's fitted energy, black P (measured enthalpies usually start from red P or else from white P, which lies higher) and O₂'s fitted energy.", "In our tests on oxides, the gap in r²SCAN with a U missed measured ones by 0.5 eV on average, and was about as often too wide as too narrow.", "r²SCAN+U can choose the wrong magnetic order, or give one to a crystal that really has none."], "caution": "Some of these results are doubtful; see the notes after them.", "structure": {"cell": {"a": 8.391, "c": 20.745}, "sites": [["Ni", "3a", 0, 0, 0.0023], ["Mn", "3a", 0, 0, 0.1402], ["Mn", "3a", 0, 0, 0.2856], ["Mn", "3a", 0, 0, 0.4991], ["Mn", "3a", 0, 0, 0.6413], ["Mn", "3a", 0, 0, 0.7867], ["P", "9b", 0.0049, 0.7172, 0.3941], ["P", "9b", 0.0009, 0.2912, 0.8941], ["O", "9b", 0.0172, 0.8171, 0.3309], ["O", "9b", 0.0094, 0.1949, 0.8322], ["O", "9b", -0.0105, 0.1687, 0.559], ["O", "9b", 0.0457, 0.8411, 0.0694], ["O", "9b", 0.1445, 0.4495, 0.622], ["O", "9b", 0.1325, 0.629, 0.1199], ["O", "9b", 0.1856, 0.479, 0.8896], ["O", "9b", 0.1699, 0.6808, 0.3894]], "relaxed_in": "r²SCAN+U (U = 2.4 eV on Ni and 1.7 eV on Mn)", "before_relaxation": {"source": "a calculated one from the Materials Project", "space_group": "R3", "cell": {"a": 8.564, "c": 21.055}, "sites": [["Ni", "3a", 0, 0, 0], ["Mn", "3a", 0, 0, 0.1394], ["Mn", "3a", 0, 0, 0.286], ["Mn", "3a", 0, 0, 0.4997], ["Mn", "3a", 0, 0, 0.6421], ["Mn", "3a", 0, 0, 0.7866], ["P", "9b", 0.0002, 0.7118, 0.3942], ["P", "9b", 0.0009, 0.2906, 0.893], ["O", "9b", 0.0082, 0.8102, 0.332], ["O", "9b", 0.0094, 0.1993, 0.8309], ["O", "9b", 0.0189, 0.1811, 0.5615], ["O", "9b", 0.0213, 0.8319, 0.0668], ["O", "9b", 0.1353, 0.4613, 0.6206], ["O", "9b", 0.1458, 0.6683, 0.1215], ["O", "9b", 0.172, 0.4854, 0.8868], ["O", "9b", 0.1763, 0.696, 0.3894]]}}, "values": {"formation_energy_eV_per_atom": -2.21, "energy_above_hull_meV_per_atom": 61, "band_gap_eV": 0.61, "gap_is_direct": false, "least_direct_gap_eV": 0.64, "density_g_per_cm3": 3.56, "volume_Å3_per_atom": 11.71, "magnetic_order": "ferrimagnetic", "kind_of_order_is_decided_in_this_method": false, "net_moment_μB_per_formula_unit": 11.0, "dimensions_of_bonding": 3, "is_polar": true, "nearest_neighbours_Å": {"P–O": 1.48, "Mn–O": 1.82, "Ni–O": 1.97}, "neighbours": {"Ni": "6 O (3 at 1.97 and 3 at 2.09 Å) [NiO₆ octahedron, angles 80 to 98°]", "Mn1": "6 O (3 at 2.14 and 3 at 2.24 Å)", "Mn2 and Mn5": "6 O at 1.85 to 1.95 Å [MnO₆ octahedron, angles 79 to 97°]", "Mn3": "6 O (3 at 1.82 and 3 at 1.92 Å) [MnO₆ octahedron, angles 83 to 95°]", "Mn4": "6 O (3 at 2.22 and 3 at 2.25 Å)", "P1 and P2": "4 O at 1.48 to 1.57 Å", "O1, O2 and O6": "1 P at 1.52 to 1.54 Å and 1 Mn at 1.82 to 1.87 Å (P–O–Mn 150 to 154°)", "O3, O7 and O8": "1 P at 1.56 to 1.57 Å and 2 Mn (1 at 1.92 to 1.95 and 1 at 2.22 to 2.25 Å)", "O4": "1 P at 1.52 Å, 1 Ni at 2.09 Å and 1 Mn at 2.14 Å", "O5": "1 P at 1.48 Å and 1 Ni at 1.97 Å (P–O–Ni 147°)"}, "shortest_distances_of_other_pairs_Å": {"Ni–Mn": 2.86, "Mn–Mn": 2.95}, "lowest_mixture_of_other_formulas": [{"formula": "MnPO4", "space_group": "P2_1/c", "share_of_atoms": 0.833, "formation_energy_eV_per_atom": -2.34, "structure_is_by_analogy": true}, {"formula": "Ni2P2O7", "space_group": "P2_1/c", "share_of_atoms": 0.153, "formation_energy_eV_per_atom": -2.1, "structure_is_from": "the Materials Project"}, {"formula": "O2", "share_of_atoms": 0.014}], "energy_above_that_mixture_meV_per_atom": 61}, "notes_on_the_results": {"notes": ["Through its 6 O, Ni shares a face with 1 Mn, and corners with 6 P. Through its 6 O, Mn1 shares faces with 1 Ni and 1 Mn, and corners with 6 P. Through their 6 O, Mn2, Mn3 and Mn5 each share a face with 1 Mn, and corners with 6 P. Through its 6 O, Mn4 shares faces with 2 Mn, and corners with 6 P. Through its 4 O, each P shares corners with 1 Ni and 5 Mn.", "No other structure of this formula was found to lie lower.", "The magnetic order is undecided, since the lowest states are too close to rank with confidence.", "Occupations of the d shells' natural orbitals, out of 1 for each spin, with U = 1.7 eV on Mn and 2.4 eV on Ni: Ni, majority 1.00 × 3, 0.99 × 2 and minority 1.00 × 3, 0.12 × 2; Mn1, majority 1.00 × 2, 0.99, 0.97 × 2 and minority 0.08 × 2, 0.02 × 3; Mn2, majority 0.99 × 3, 0.48 × 2 and minority 0.28 × 2, 0.13 × 2, 0.10; Mn3, majority 0.99 × 3, 0.44 × 2 and minority 0.30 × 2, 0.15 × 2, 0.13. Other sites are left out.", "The band gap is indirect, from a point near k = (0.01, 0.01, 0.31) to the zone-boundary point k = (0, 0.5, 1). Both edges of the gap belong to the majority spin. The least direct gap within one spin lies at a point near k = (0.01, 0.12, 0.28). Here k is in the reciprocal axes of the conventional cell."]}, "run_times": {"relaxation_and_ground_state": ["The learned potential PET-OMat, first guess at the structure, which DFT may not use (36 atoms): 12 s on 4 vCPUs (AMD EPYC).", "r²SCAN+U single point, 60 runs (spin-polarised): from 14 s (36 atoms, 3×3×3 k-mesh) to 3.7 min (72 atoms, 64 k-points) on 16 vCPUs, summing to 44 min.", "r²SCAN+U search for the lowest filling of the orbitals (36 atoms, 9 k-points, spin-polarised, light settings): 2.2 min on 4 vCPUs (AMD EPYC).", "r²SCAN+U relaxation, 5 runs (spin-polarised): from 49 s (36 atoms, 50 k-points, 8 steps) to 3.1 min (72 atoms, 24 k-points, 7 steps) on 16 vCPUs (AMD EPYC), summing to 7.2 min.", "r²SCAN+U single point with band energies, 3 runs (36 atoms, 128 k-points, spin-polarised): from 50 s (bands at 26 k-points) to 86 s (bands at 71 k-points) on 16 vCPUs (AMD EPYC), summing to 3.5 min.", "Together these used 15 vCPU-hours."]}}